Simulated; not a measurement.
{"formula": "HgRhF6", "space_group": "R-3", "property": "magnetic ground state among collinear orders", "method": {"name": "r²SCAN", "program": "dft", "known_error": "On insulators without a U in our tests, it told rightly whether a magnet has a net moment or is an antiferromagnet in 124 of 135, missed measured ordered moments by 0.4 μB on average, and gave an order to 9 of 22 that really have none. Its competing phases and elements may have used one too. Put on one zero, their energies agreed within 0.13 meV per atom in nine of ten, but about one magnetic run in fifty ended in another state."}, "notes": ["The moments are spins alone, and a site's is that within a sphere whose radius is about 0.4 of its atom's shortest bond. That holds only a third to three quarters of a 4d or 5d ion's spin.", "The values with spin–orbit coupling rest on a further run, with no atom moved and the spins started along c. All the others leave it out.", "The ground state's two gaps alone don't show whether spin–orbit coupling has inverted the bands.", "The magnetic orders were compared without spin–orbit coupling, which is strong on Rh, and can change which is lowest.", "The nearest spins form triangles, whose three spins can't all be opposed. So a non-collinear order, which this search leaves out, may be lower."], "caution": "Some of these results are doubtful; see the notes after them.", "values": {"magnetic_order": "antiferromagnetic", "kind_of_order_is_decided_in_this_method": false, "net_moment_μB_per_formula_unit": 0.0, "site_moments_μB": {"Rh": [0.58, -0.58], "F": [0.04, -0.04]}, "with_spin_orbit": {"sizes_of_spin_moments_μB": {"Rh": 0.57}}, "without_it_on_the_same_k_points": {"sizes_of_spin_moments_μB": {"Rh": 0.58}}, "list_of_orders": [{"order": "the ground state's order (spins opposed in 2/3 of the Rh–Rh pairs at 5.15 Å and 1/3 at 5.71 Å)", "energy_meV_per_magnetic_atom": -0.4}, {"order": "spins opposed in 2/3 of the Rh–Rh pairs at 5.15 Å and 2/3 at 5.71 Å", "energy_meV_per_magnetic_atom": -0.3}, {"order": "parallel spins", "energy_meV_per_magnetic_atom": 0}, {"order": "spins opposed in none of the Rh–Rh pairs at 5.15 Å and all at 5.71 Å", "energy_meV_per_magnetic_atom": 0.1}]}, "structure": {"cell": {"a": 5.146, "c": 14.646}, "sites": [["Hg", "3a", 0, 0, 0], ["Rh", "3b", 0, 0, 0.5], ["F", "18f", 0.0202, 0.3784, 0.0899]], "relaxed_in": "r²SCAN", "starting_structure": "a calculated one from the Materials Project"}, "ground_state": {"method": "r²SCAN", "program": "dft", "energy_above_hull_meV_per_atom": 0}, "notes_on_the_results": {"notes": ["By their coarse meshes of k-points, the list's energies can be several meV off.", "The lowest orders that were compared lie within 1 meV per magnetic atom of each other, so in this method the crystal would order only below about 10 K, if at all, unless other pairs of spins couple more strongly.", "The magnetic order is undecided, since the lowest states are too close to rank with confidence. One of them has a net moment of 1.0 μB per formula unit, and the values are for another. Spins are opposed in 2/3 of the Rh–Rh pairs at 5.15 Å and in 1/3 at 5.71 Å. The spins form alternating (101) layers, 4.3 Å apart.", "This is the lowest state found from five collinear starts. The list's distances and energies, per Rh, are from rougher runs with fewer k-points, on the structure relaxed from parallel spins. With the full k-points, and relaxed only where that promised a gain, this state lies 0.4 meV per Rh below parallel spins. Relaxing this order promised next to no gain, so its structure is the one to which the parallel start relaxed. The gap depends on the order: in r²SCAN and on the same k-points, another state, with a net moment of 1.0 μB per formula unit, has a gap that is 0.10 eV narrower. The list leaves out the state without moments, which lies at +211.", "Without a U, the gap in r²SCAN of a compound with moments on an open d shell can be several times too narrow."]}}